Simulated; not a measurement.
{"formula": "Zr2Zn16Al", "space_group": "R3m", "property": "electric field gradients and quadrupole couplings", "method": {"name": "r²SCAN", "program": "dft", "known_error": "In our tests on 74 crystals, 83 quadrupole couplings of various elements lay typically 10% from the measured ones, and within 25% four times in five, though small ones can be far off."}, "notes": ["The gradients are for atoms at rest. Vzz is the tensor's principal value of largest size. A coupling is the size of eQVzz/h, for the isotope's tabulated quadrupole moment Q (Stone, IAEA, INDC(NDS)-0833, 2021). A site's number counts its element's sites in the structure's order."], "caution": "Some of these results are doubtful; see the notes after them.", "values": {"sites": {"Zr1": {"Vzz_1e21_V_per_m2": 1.92, "asymmetry": 0.0, "isotope": "91Zr", "quadrupole_coupling_size_MHz": 8.15, "highest_NQR_line_MHz": 2.45}, "Zr2": {"Vzz_1e21_V_per_m2": 2.01, "asymmetry": 0.0, "isotope": "91Zr", "quadrupole_coupling_size_MHz": 8.56, "highest_NQR_line_MHz": 2.57}, "Zn1": {"Vzz_1e21_V_per_m2": -2.97, "asymmetry": 0.0, "isotope": "67Zn", "quadrupole_coupling_size_MHz": 8.77, "highest_NQR_line_MHz": 2.63}, "Zn2": {"Vzz_1e21_V_per_m2": 1.48, "asymmetry": 0.02, "isotope": "67Zn", "quadrupole_coupling_size_MHz": 4.36, "highest_NQR_line_MHz": 1.31}, "Zn3": {"Vzz_1e21_V_per_m2": 1.3, "asymmetry": 0.31, "isotope": "67Zn", "quadrupole_coupling_size_MHz": 3.83, "highest_NQR_line_MHz": 1.13}, "Zn4": {"Vzz_1e21_V_per_m2": 1.56, "asymmetry": 0.02, "isotope": "67Zn", "quadrupole_coupling_size_MHz": 4.6, "highest_NQR_line_MHz": 1.38}, "Zn5": {"Vzz_1e21_V_per_m2": 3.12, "asymmetry": 0.86, "isotope": "67Zn", "quadrupole_coupling_size_MHz": 9.21, "highest_NQR_line_MHz": 2.49}, "Al": {"Vzz_1e21_V_per_m2": -2.09, "asymmetry": 0.0, "Vzz_axis": "along c (towards a neighbouring Zn)", "isotope": "27Al", "quadrupole_coupling_size_MHz": 7.41, "highest_NQR_line_MHz": 2.22}}}, "structure": {"cell": {"a": 8.735, "c": 12.756}, "sites": [["Zr", "3a", 0, 0, 0], ["Zr", "3a", 0, 0, 0.3299], ["Zn", "3a", 0, 0, 0.5627], ["Zn", "9b", 0.1599, 0.8401, 0.1514], ["Zn", "9b", 0.1649, 0.8351, 0.499], ["Zn", "9b", 0.1723, 0.8277, 0.8476], ["Zn", "18c", 0, 0.3048, 0.6658], ["Al", "3a", 0, 0, 0.7649]], "relaxed_in": "r²SCAN", "starting_structure": "a calculated one from the Alexandria database"}, "ground_state": {"method": "r²SCAN", "program": "dft", "energy_above_hull_meV_per_atom": 22, "magnetic_order": "none"}, "notes_on_the_results": {"notes": ["By Löwdin's projections, Al's p orbital along the axis of Vzz holds 1.22 electrons, and the two across it 1.17 each on average. These counts move charge from anions to cations, so they compare only between sites with like neighbours, and to about 0.03 electron. In our tests an imbalance of under 0.2 electron followed the gradient poorly.", "At Zr1, Zr2, Zn1, Zn2, Zn3, Zn4 and Zn5, a coarser mesh of k-points may change the gradient by up to a quarter, or by 0.04 × 10²¹ V/m² where it is small.", "Where the asymmetry is near 1, Vzz's sign and axis say little."]}, "run_times": {"this_property": ["r²SCAN single point with electric field gradients, 2 runs (19 atoms): 19 s (400 k-points) and 51 s (864 k-points) on 16 vCPUs.", "r²SCAN single point (19 atoms, 400 k-points): 38 s on 16 vCPUs (Intel Xeon).", "Together these used 29 vCPU-minutes."]}}